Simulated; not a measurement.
{"formula": "VCoRuIr", "space_group": "Pmmm", "property": "optical response and colour of a metal", "method": {"name": "r²SCAN", "program": "dft", "known_error": "In our tests on 21 metals, its reflectance near 633 nm missed the measured one by 4 percentage points in the median, but by 19 to 28 in copper, TiN and AuAl₂, and in an earlier test by 38 in VN."}, "notes": ["The spectrum is that of independent particles, without local fields or spin–orbit coupling. The free electrons' damping isn't calculated, but taken as 0.1 eV. The transitions between bands are smeared by 0.1 eV, and their lifetimes, which would smooth peaks and dips, are left out.", "A reflectance is a flat surface's at normal incidence, and the colour is that of its mirror reflection in daylight. They and ε are means over polarisations. The film is free-standing and has that mean ε, and the sunlight is AM1.5G. The sphere is far smaller than the wavelength, and a value for a range is a mean over photon energy.", "These are the figures of the magnetic order that is given, and can change much with that order. The plasma energy and colour can be far off if the moments are false.", "The lowest plasmon is taken as the first energy at which ε₁ rises through zero with an ε₂ under 2, or under 5 if that zero is sharp. The strongest peak of energy loss can lie far higher. Over 8 eV ε₁ often grazes zero, so the plasmon can be many eV wide, and another zero could have counted. Its energy hasn't been tested against measurement.", "The remaining notes are on the crystal's structure and ground state.", "r²SCAN puts the magnetic metals Cr, Fe and Co too low in energy beside many of their compounds, so one that has been made can seem unstable, most of all where that element is among its competing phases.", "r²SCAN can give a metal moments that are too large, or that the real one lacks, and can choose the wrong order."], "structure": {"cell": {"a": 3.596, "b": 3.762, "c": 3.779}, "sites": [["V", "1a", 0, 0, 0], ["Co", "1g", 0, 0.5, 0.5], ["Ru", "1f", 0.5, 0.5, 0], ["Ir", "1d", 0.5, 0, 0.5]], "relaxed_in": "r²SCAN", "starting_structure": "a calculated one from the Alexandria database"}, "values": {"unscreened_plasma_energy_of_free_electrons_eV": 4.74, "least_unscreened_plasma_energy_over_polarisations_eV": 4.35, "polarisation_of_plasmon_and_onset": "along a", "lowest_plasmon_eV": 12.55, "interband_onset_eV": null, "reflectance_percent": {"450 nm": 69, "550 nm": 70, "633 nm": 69, "650 nm": 69}, "permittivity_at_633_nm": {"ε1": -7.0, "ε2": 49}, "interband_ε2": {"0.5 eV": 87, "0.75 eV": 73, "1 eV": 69, "1.25 eV": 66, "1.5 eV": 60, "2 eV": 48, "3 eV": 27, "5 eV": 8.0}, "plasmonic_quality_−ε1/ε2_at_633_nm": 0.14, "colour_CIELAB": {"L*": 87, "a*": -1, "b*": 0, "C*": 1}, "sunlight_absorbed_by_an_opaque_piece_percent": 29, "daylight_through_a_10_nm_film_percent": 8, "width_of_hyperbolic_range_eV": 0.0, "absorption_of_a_small_sphere_in_water_um2_per_um3": {"400 to 700 nm": 6.7, "700 to 1350 nm": 2.3}, "mean_interband_ε2_from_800_to_2500_nm": 70}, "ground_state": {"method": "r²SCAN", "program": "dft", "energy_above_hull_meV_per_atom": 67, "magnetic_order": "antiferromagnetic"}, "notes_on_the_results": {"notes": ["The free electrons' plasma energy is 4.74 eV (5.0 along a, 4.4 along b and 4.9 along c). The plasmon is given for light polarised along a, where the crystal conducts best. That polarisation's ε₁ first rises through zero at 0.78 eV, but with an ε₂ of 78 that is too damped to count as a plasmon. The lowest zero that is sharp, or has little loss, is the plasmon at 12.55 eV.", "For light polarised along a, the ε₂ of the transitions between bands is already over 1 at 0.3 eV, the lowest energy that is looked at, so no onset is given. A clear window, in which it stays under 1 just above the plasmon, is looked for only where the plasmon lies under 5 eV.", "At 633 nm, depending on the polarisation, it reflects 68% along a, 70% along b and 69% along c, a contrast of 2 points.", "The absorption of a small sphere of it in water has no strong, clear peak between 0.5 and 5 eV, but rises to 53 μm² per μm³ by 5 eV. The sphere's plasmon needs ε₁ near −3.5 and a small ε₂.", "From 1.13 eV to 1.63 eV, ε₁ is negative for one polarisation and positive for another, and that is the widest of several such stretches. But to count as hyperbolic it has to be larger in size than ε₂ in both, and no such range is 0.05 eV wide. Within that stretch it comes nearest at 1.32 eV, where ε is −6.3 + 62i along a, 3.4 + 68i along b and 10 + 68i along c."]}, "run_times": {"this_property": ["r²SCAN single point with independent-particle optics (8 atoms, 2,156 k-points, 539-point k-mesh for the optics, 139 bands, k·p interpolation between the k-points, spin-polarised): 1.9 min on 16 vCPUs (AMD EPYC)."]}}